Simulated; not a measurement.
{"formula": "Fr2MoF5", "space_group": "P4/mmm", "property": "orbital make-up of the electronic states", "method": {"name": "r²SCAN+U (U = 2.7 eV on Mo), with Löwdin's projections of the states", "program": "our DFT code", "known_error": "In our tests on eleven compounds of Cr to Ni, VASP's U, which acts on other orbitals than our DFT code's, gave the d states 1 to 9 points more of the valence edge, in one made the lowest empty state another band's, and moved the d states' centre up by up to 0.4 eV and the anion's p down by up to 0.6 in the five where those were compared, while another choice of orbitals often changes a share by 10 to 60% of itself."}, "notes": ["Our DFT code projects the states on free atoms' orbitals, made orthogonal by Löwdin's method, and our own script averages over energy, so counts and shares are approximate.", "A shell's centre is the mean energy of the middle 80% of its filled states, over all its element's atoms, and its marks are the means around their 10% and 90% points. Its count includes its share of the bonds, so a formally empty shell has one too.", "What a shell has below the lowest energy that is counted, as in the 2s bands of N, O and F, is left out, so its count can be short.", "Energies are from the valence-band top, and states are counted down to −12 eV. A shell may have gaps between its marks, so its centre is a mean and needn't be a level. Weight in a distant band can pull a mark far out, and the centre too.", "The U lowers the filled states of the shell that it acts on and raises the empty ones, so these figures depend on its size.", "The shares of the highest filled and the lowest empty state are means over any states that are degenerate with them. Those within 0.3 eV can differ, since a flatter band nearby can outweigh that state.", "The rest of the states lies in shells that aren't named, such as most elements' outer s, or in no orbital, as between the atoms. At the lowest empty state it is so large that the named shells are a poor description. Most metals' empty p shells aren't projected on, so their neighbours' counts and shares take in part of that weight.", "The values leave out spin–orbit coupling.", "The remaining notes are on the crystal's structure and ground state.", "Nearly all the compounds of Fr from which the hull is built are copies of like elements' compounds, so a missing competing phase is likelier than usual.", "The gap in r²SCAN+U may be too narrow, but a U on Mo or W can also open a gap in a crystal that is really a metal.", "r²SCAN+U can choose the wrong magnetic order, or give one to a crystal that really has none."], "values": {"filled_shells": {"Mo 4d": {"electrons_per_atom": 3.9, "centre_eV": -2.59, "lower_mark_eV": -6.5, "upper_mark_eV": -0.1}, "F 2p": {"electrons_per_atom": 5.7, "centre_eV": -4.08, "lower_mark_eV": -6.1, "upper_mark_eV": -3.0}}, "shares_within_0.3_eV_of_the_valence_band_top_percent": {"Mo 4d": 63, "F 2p": 34, "the rest": 3}, "shares_within_0.3_eV_of_the_conduction_band_bottom_percent": {"Mo 4d": 58, "F 2p": 4, "the rest": 38}, "shares_of_the_highest_filled_state_percent": {"Mo 4d": 62, "F 2p": 35, "the rest": 2}, "shares_of_the_lowest_empty_state_percent": {"Mo 4d": 1, "the rest": 99}}, "structure": {"cell": {"a": 6.821, "c": 4.194}, "sites": [["Fr", "2e", 0, 0.5, 0.5], ["Mo", "1a", 0, 0, 0], ["F", "1b", 0, 0, 0.5], ["F", "4j", 0.2126, 0.2126, 0]], "relaxed_in": "r²SCAN+U (U = 2.7 eV on Mo)", "starting_structure": "a guess, made by putting other elements into another crystal's structure, with its cell estimated from like compounds, by learned potentials and a fit to DFT's volumes"}, "ground_state": {"method": "r²SCAN+U", "program": "our DFT code", "energy_above_hull_meV_per_atom": 0, "magnetic_order": "antiferromagnetic"}, "run_times": {"this_property": ["Our DFT code, r²SCAN+U single point with density of states (16 atoms, 4×4×4 k-mesh, 9×9×9 k-mesh for the density of states, spin-polarised): 39 s on 16 vCPUs (Intel Xeon)."]}}